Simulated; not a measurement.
{"formula": "CeRu2Si2", "space_group": "I4/mmm", "property": "the elastic constants, and the bulk, shear and Young's moduli", "method": {"name": "small strains, starting from the crystal as relaxed in BLYP", "program": "our DFT code", "run_in": "BLYP", "as_run": ["Our DFT code strained the relaxed crystal, in BLYP."], "by_quantity": ["bulk modulus: BLYP, Hill's mean"], "in_general": "The cell is strained slightly along each independent direction, its atoms are relaxed, and the elastic constants are read from the stresses, in the ground state's own method and magnetic order. The moduli are Hill's means for a dense polycrystal at 0 K. They say how a perfect crystal gives at first, and nothing of when it yields or breaks. Our DFT code, VASP or ABINIT gives the forces and stresses, and our own scripts fit the constants to them. Outside our DFT code they also relax the atoms, and they correct VASP's stress for its cutoff."}, "notes": ["Our DFT code strained the relaxed crystal, in BLYP."], "values": {"bulk_modulus_in_GPa": 104, "shear_modulus_in_GPa": 66, "Young's_modulus_in_GPa": 163}, "structure": {"cell": {"a": 4.275, "c": 9.942}, "sites": [["Ce", "2a", 0, 0, 0], ["Ru", "4d", 0, 0.5, 0.25], ["Si", "4e", 0, 0, 0.3632]], "relaxed_in": "BLYP", "starting_structure": "a measured one from the Crystallography Open Database"}, "notes_on_the_results": {"notes": ["Elastic constants in GPa (atoms relaxed under strains of about 2%, x along a and y in the plane of a and b): C₁₁ = 206, C₁₂ = 103, C₁₃ = 50.8, C₃₃ = 147, C₄₄ = 60.7, C₆₆ = 98.9.", "A polycrystal, by Hill's mean: bulk modulus 104 GPa, shear modulus 65.8 GPa, Young's modulus 163 GPa, Poisson's ratio 0.24."]}, "run_times": {"this_calculation": ["Our DFT code, BLYP relaxation in a fixed cell for the elastic constants, 5 runs (5 atoms, 16×16×16 k-mesh, spin-polarised): from 60 s (3 steps) to 8.0 min (5 steps) on 16 vCPUs (AMD EPYC), summing to 16 min."]}}